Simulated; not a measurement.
{"material": "amorphous SiO₂/largely crystalline HfO₂ with an oxide layer of 50% Mo and 50% Pm", "family": "dipole layers between amorphous silica and largely crystalline hafnia", "design": {"dopant": "Mo", "codopant": "Pm", "share": 50}, "added_cations_1e14_per_cm2": {"Mo": 3.63, "Pm": 3.63}, "method": "Learned potentials made this structure. NEP89 quenched the two films, and PET-MAD relaxed them, and then, with every mass set to 25 u, melted the middle of the stack at 5000 K, held it at 3200 K for 4.5 ps, cooled it to 1400 K in 9 ps and then to 100 K, and relaxed it. r²SCAN in our DFT code at 500 eV (PAW, Γ point, dipole correction) then relaxed it for up to 12 steps, towards 0.12 eV/Å. Atoms tagged 0 stayed where the potentials put them, and those tagged 2 moved as one body. The undoped stacks' and crystalline oxides' values were calculated beforehand in our DFT code, with the same PAW files. A threshold shift is the vacuum step of a blank, which is the same stack with a layer of HfO₂, less this stack's. The learned potential is poor for open 4f shells, so it melted La in place of Pm, and only the DFT relaxation tells the two apart. There Pm is trivalent, with its 4f electrons held in the core, so their levels are left out of the gap.", "check_against_measurements": "This method missed its check: for six elements, differences between mean shifts were 0.32 V off, where 0.25 was allowed and predicting no change gives 0.44. That supports a large change's direction, and not its size. The other quantities are unchecked. No measured shift was compared for Mo. No measured shift was compared for Pm.", "limits": "There is no silicon channel, gate metal or fixed charge, and the layer was put at the interface by hand. The potentials have no explicit long-range electrostatics. PET-MAD's energies favour large dipoles more than r²SCAN's do, so it probably exaggerates differences between layers. The slab's free faces can set its gap. The melt's height is fixed by an assumed volume for each oxide, which the added thickness mostly repeats.", "note": "This is one small glass. Its step scatters from glass to glass by 0.6 to 1.2 V, depending on the layer, so only the mean of many is a prediction. A state's shares are as our DFT code divides it among the atoms, and another division would give other shares.", "caution": "Some of these results are doubtful; see the notes after them.", "zero_of_the_shifts": "The blank only adds HfO₂ to HfO₂, which should shift nothing, yet its vacuum step lies 0.26 ± 0.05 V from that of the stack with no layer, for an unknown cause. So the zero of these shifts is unsure by about that much, and those from the blank were mostly more negative than the measured ones.", "threshold_shift_of_all_cells_V": {"mean": -0.366, "standard_error": 0.074, "cells": 124, "mean_from_the_stack_with_no_layer": -0.095}, "r2SCAN": {"vacuum_step_hafnia_less_silica_eV": -1.279, "slab_gap_eV": 2.563, "highest_filled_state_shares": {"Si": 0.0, "O": 0.95, "Hf": 0.05, "Pm": 0.0, "Mo": 0.0}, "lowest_empty_state_shares": {"Si": 0.01, "O": 0.41, "Hf": 0.0, "Pm": 0.01, "Mo": 0.57}, "threshold_shift_V": -0.229, "largest_force_left_eV_per_angstrom": 0.072, "dopants": {"Mo": {"effective_coordination_number": 3.99, "oxygen_bond_angstrom": 1.782, "share_of_its_oxygens_on_Si": 0.25, "share_of_its_oxygens_on_Hf": 0.25}, "Pm": {"effective_coordination_number": 5.45, "oxygen_bond_angstrom": 2.334, "share_of_its_oxygens_on_Si": 0.35, "share_of_its_oxygens_on_Hf": 0.45}}, "Si_O_Si_bridges": 41, "oxygens_on_one_Si": 14, "O_O_bonds": 0}, "structure_from_the_learned_potentials": {"cell_angstrom": [10.5, 10.5, 30.0], "elements": "Si O O O O O O Si O Si O O Si O Si Si O O O O O O O Si O Si Si Si O Si O O Si O Si O O O Si Si O O O O O O Si Si O O O O O O Si Si O O O O O Si Si O O O O Si O Si O Si O Hf Hf O Hf Hf Hf O O Hf Hf O O Hf Hf O Hf O O O O O O O Hf O Hf Hf O O O Hf O O O O O O Hf O O Hf O O O Hf O O O Hf O O O Hf O Hf O O O O O O O Hf Hf O Hf Hf O O O O O O O O O O O O Pm Mo Mo O Mo O Pm O O O O O Pm Pm O Mo O O", "tags": "00010101010100010110011010101001110000010110100111100011001011001011111012222121222122121121212221111221221122111111122222211221112121211221211111111111111111111111111111", "positions_angstrom": [[4.192, 7.309, 6.22], [10.113, 2.678, 6.896], [5.676, 0.878, 5.098], [3.784, 4.744, 12.219], [7.445, 2.252, 6.603], [3.637, 7.362, 12.433], [2.158, 2.069, 6.374], [5.825, 9.84, 10.991], [2.629, 6.923, 5.992], [0.173, 2.549, 11.701], [1.363, 6.406, 8.32], [10.435, 8.822, 12.802], [7.486, 5.762, 8.554], [6.693, 7.176, 8.441], [5.198, 10.013, 5.917], [8.388, 0.286, 9.725], [8.448, 8.192, 6.353], [7.673, 5.407, 10.122], [8.527, 5.616, 12.724], [10.499, 6.681, 5.952], [5.989, 3.708, 5.23], [3.319, 2.857, 10.523], [0.575, 8.184, 10.216], [3.377, 1.341, 7.17], [2.184, 7.014, 19.672], [1.363, 6.176, 6.692], [0.692, 6.94, 19.051], [5.959, 2.256, 5.98], [4.718, 1.076, 14.657], [1.162, 3.162, 7.056], [6.44, 9.789, 6.938], [6.448, 8.764, 12.042], [0.924, 6.626, 9.87], [9.445, 10.27, 10.844], [8.837, 1.728, 7.2], [5.156, 6.067, 5.86], [8.263, 9.516, 8.756], [6.666, 4.734, 7.6], [5.213, 7.354, 9.058], [8.783, 6.042, 11.164], [4.788, 8.552, 5.314], [3.021, 9.99, 13.478], [4.774, 6.282, 10.185], [4.737, 2.256, 7.08], [6.958, 0.444, 10.521], [1.644, 3.34, 8.611], [6.424, 5.077, 6.006], [3.984, 0.721, 13.185], [10.362, 1.638, 13.007], [1.323, 3.674, 12.103], [9.21, 3.053, 11.311], [8.926, 6.031, 7.87], [8.643, 1.626, 8.808], [3.774, 10.405, 6.586], [2.917, 3.392, 12.001], [7.215, 5.425, 13.76], [4.245, 7.67, 7.817], [7.83, 5.786, 5.505], [5.226, 8.869, 9.845], [1.404, 4.589, 6.369], [2.234, 6.154, 10.667], [9.944, 8.746, 11.282], [8.938, 6.659, 6.36], [8.978, 0.225, 6.588], [8.712, 7.676, 11.13], [2.813, 1.052, 8.667], [10.234, 5.704, 10.493], [2.168, 2.187, 9.611], [0.968, 1.656, 10.548], [3.654, 6.113, 11.358], [4.892, 0.369, 11.886], [8.029, 9.513, 7.146], [9.114, 2.587, 15.185], [9.664, 1.429, 24.476], [4.416, 9.262, 23.375], [0.917, 7.823, 24.899], [6.165, 1.427, 24.476], [1.07, 3.029, 19.417], [9.664, 6.678, 24.475], [4.363, 9.531, 21.125], [2.666, 8.146, 23.082], [7.914, 9.265, 23.378], [2.665, 6.675, 24.472], [4.481, 4.155, 21.215], [0.911, 5.383, 24.841], [0.915, 4.012, 23.373], [9.58, 5.309, 20.71], [7.91, 5.385, 24.848], [2.642, 0.333, 20.741], [8.233, 7.109, 17.751], [7.916, 2.577, 24.902], [4.544, 6.703, 20.625], [6.165, 2.898, 23.086], [0.927, 9.667, 21.287], [7.916, 7.826, 24.902], [4.414, 7.824, 24.901], [7.913, 4.015, 23.376], [0.087, 1.232, 18.853], [6.931, 5.721, 17.279], [6.164, 0.229, 20.7], [6.403, 9.266, 19.268], [2.665, 2.895, 23.081], [4.413, 2.574, 24.9], [0.69, 10.083, 17.881], [7.91, 0.136, 24.85], [9.653, 0.176, 22.891], [2.82, 4.248, 19.26], [3.77, 6.19, 14.948], [0.917, 2.574, 24.9], [2.66, 0.171, 22.89], [2.858, 5.506, 20.793], [7.746, 4.15, 21.229], [7.747, 6.527, 20.439], [4.387, 2.831, 19.456], [1.0, 1.762, 21.081], [8.204, 3.871, 17.575], [6.279, 6.734, 13.532], [0.915, 9.262, 23.374], [9.663, 8.15, 23.087], [6.16, 0.175, 22.89], [0.911, 0.133, 24.843], [4.415, 4.013, 23.373], [2.661, 5.421, 22.889], [4.982, 8.71, 14.838], [6.122, 1.714, 19.125], [6.165, 6.675, 24.475], [6.159, 5.424, 22.889], [6.088, 5.528, 20.836], [8.024, 1.38, 20.706], [4.34, 2.581, 17.191], [4.415, 0.132, 24.846], [0.537, 3.062, 17.236], [6.166, 8.148, 23.087], [4.453, 1.498, 20.962], [9.652, 5.425, 22.89], [7.688, 2.968, 19.5], [9.898, 0.433, 20.752], [9.664, 2.899, 23.087], [2.665, 1.426, 24.473], [8.167, 8.314, 19.542], [4.414, 5.382, 24.845], [6.157, 4.432, 19.072], [4.72, 10.307, 17.231], [0.98, 4.547, 21.212], [9.599, 3.472, 19.784], [6.685, 3.942, 13.467], [2.233, 0.682, 16.358], [1.897, 8.035, 14.896], [6.996, 10.422, 13.898], [3.229, 2.153, 13.005], [7.971, 9.411, 21.282], [7.615, 5.49, 15.383], [7.895, 2.155, 12.941], [3.489, 7.68, 14.249], [9.663, 3.715, 16.385], [10.339, 9.769, 16.097], [6.609, 8.702, 13.9], [0.221, 5.403, 18.808], [0.826, 10.456, 14.139], [10.094, 7.282, 20.222], [5.342, 6.716, 17.481], [2.722, 1.76, 19.164], [0.668, 7.907, 17.765], [9.566, 9.627, 19.09], [4.243, 8.276, 18.821], [9.939, 7.452, 15.808], [7.995, 8.23, 14.83], [3.974, 1.076, 16.364], [2.371, 9.742, 18.972], [10.345, 5.126, 15.602]]}, "structure_after_r2SCAN": {"cell_angstrom": [10.5, 10.5, 30.0], "elements": "Si O O O O O O Si O Si O O Si O Si Si O O O O O O O Si O Si Si Si O Si O O Si O Si O O O Si Si O O O O O O Si Si O O O O O O Si Si O O O O O Si Si O O O O Si O Si O Si O Hf Hf O Hf Hf Hf O O Hf Hf O O Hf Hf O Hf O O O O O O O Hf O Hf Hf O O O Hf O O O O O O Hf O O Hf O O O Hf O O O Hf O O O Hf O Hf O O O O O O O Hf Hf O Hf Hf O O O O O O O O O O O O Pm Mo Mo O Mo O Pm O O O O O Pm Pm O Mo O O", "tags": "00010101010100010110011010101001110000010110100111100011001011001011111012222121222122121121212221111221221122111111122222211221112121211221211111111111111111111111111111", "positions_angstrom": [[4.192, 7.309, 6.22], [10.113, 2.678, 6.896], [5.676, 0.878, 5.098], [3.867, 4.659, 12.218], [7.445, 2.252, 6.603], [3.775, 7.275, 12.341], [2.158, 2.069, 6.374], [5.932, 9.763, 10.999], [2.629, 6.923, 5.992], [0.262, 2.404, 11.777], [1.363, 6.406, 8.32], [10.499, 8.765, 12.818], [7.486, 5.762, 8.554], [6.693, 7.176, 8.441], [5.198, 10.013, 5.917], [8.46, 0.271, 9.735], [8.448, 8.192, 6.353], [7.706, 5.391, 10.112], [8.726, 5.535, 12.654], [10.499, 6.681, 5.952], [5.989, 3.708, 5.23], [3.342, 2.822, 10.529], [0.701, 8.116, 10.277], [3.377, 1.341, 7.17], [2.852, 6.622, 19.303], [1.363, 6.176, 6.692], [1.338, 6.574, 18.714], [5.959, 2.256, 5.98], [4.992, 0.92, 14.571], [1.162, 3.162, 7.056], [6.44, 9.789, 6.938], [6.521, 8.647, 12.024], [0.995, 6.563, 9.88], [9.564, 10.21, 10.791], [8.837, 1.728, 7.2], [5.156, 6.067, 5.86], [8.263, 9.516, 8.756], [6.666, 4.734, 7.6], [5.213, 7.354, 9.058], [8.864, 6.0, 11.107], [4.788, 8.552, 5.314], [3.206, 9.886, 13.433], [4.802, 6.204, 10.115], [4.737, 2.256, 7.08], [7.067, 0.37, 10.572], [1.644, 3.34, 8.611], [6.424, 5.077, 6.006], [4.153, 0.636, 13.156], [10.541, 1.397, 13.027], [1.401, 3.535, 12.209], [9.272, 2.886, 11.479], [8.926, 6.031, 7.87], [8.643, 1.626, 8.808], [3.774, 10.405, 6.586], [2.998, 3.299, 12.038], [7.484, 5.306, 13.735], [4.245, 7.67, 7.817], [7.83, 5.786, 5.505], [5.252, 8.837, 9.857], [1.404, 4.589, 6.369], [2.281, 6.007, 10.662], [10.035, 8.703, 11.283], [8.938, 6.659, 6.36], [8.978, 0.225, 6.588], [8.807, 7.634, 11.102], [2.813, 1.052, 8.667], [10.289, 5.63, 10.426], [2.184, 2.189, 9.606], [1.003, 1.62, 10.534], [3.722, 5.997, 11.313], [4.984, 0.307, 11.824], [8.029, 9.513, 7.146], [9.597, 2.615, 15.118], [10.359, 1.109, 24.247], [5.111, 8.942, 23.146], [1.612, 7.503, 24.67], [6.86, 1.107, 24.247], [1.756, 2.688, 19.144], [10.359, 6.358, 24.246], [5.036, 9.203, 20.886], [3.361, 7.826, 22.853], [8.609, 8.945, 23.149], [3.36, 6.355, 24.243], [5.152, 3.852, 20.997], [1.607, 5.062, 24.612], [1.61, 3.692, 23.144], [10.272, 4.976, 20.467], [8.605, 5.065, 24.619], [3.316, 0.004, 20.499], [8.863, 6.958, 17.49], [8.611, 2.257, 24.673], [5.197, 6.406, 20.436], [6.86, 2.578, 22.857], [1.612, 9.349, 21.071], [8.611, 7.506, 24.673], [5.109, 7.503, 24.672], [8.608, 3.695, 23.147], [0.77, 0.901, 18.615], [7.54, 5.517, 17.205], [6.856, -0.077, 20.472], [7.055, 8.963, 19.056], [3.36, 2.575, 22.852], [5.108, 2.254, 24.671], [1.312, 9.73, 17.651], [8.605, -0.184, 24.621], [10.348, -0.144, 22.662], [3.494, 3.897, 19.055], [3.965, 6.121, 14.859], [1.612, 2.254, 24.671], [3.355, -0.149, 22.661], [3.519, 5.194, 20.546], [8.422, 3.849, 21.007], [8.4, 6.152, 20.047], [5.078, 2.515, 19.24], [1.72, 1.445, 20.832], [8.906, 3.76, 17.5], [6.527, 6.614, 13.531], [1.61, 8.942, 23.145], [10.359, 7.83, 22.858], [6.855, -0.145, 22.661], [1.607, -0.187, 24.614], [5.11, 3.693, 23.144], [3.356, 5.101, 22.66], [5.181, 8.605, 14.775], [6.826, 1.399, 18.917], [6.86, 6.355, 24.246], [6.854, 5.104, 22.66], [6.736, 5.222, 20.617], [8.711, 1.057, 20.507], [4.951, 2.354, 17.021], [5.11, -0.188, 24.617], [1.25, 2.81, 16.977], [6.861, 7.828, 22.858], [5.131, 1.177, 20.736], [10.348, 5.105, 22.66], [8.373, 2.66, 19.313], [10.597, 0.128, 20.536], [10.36, 2.579, 22.858], [3.36, 1.106, 24.244], [8.824, 8.015, 19.324], [5.11, 5.061, 24.616], [6.772, 4.079, 18.888], [5.238, 10.066, 17.142], [1.666, 4.252, 20.972], [10.301, 3.096, 19.617], [6.954, 3.807, 13.555], [2.67, 0.36, 16.239], [2.045, 7.91, 14.701], [7.255, 10.304, 13.8], [3.379, 2.061, 13.024], [8.631, 9.073, 21.067], [8.074, 5.418, 15.285], [8.178, 2.005, 13.208], [3.682, 7.602, 14.148], [10.354, 3.636, 16.312], [10.7, 9.548, 15.983], [6.836, 8.575, 13.873], [0.844, 5.026, 18.511], [1.084, 10.265, 14.075], [10.787, 6.912, 19.947], [5.948, 6.465, 17.474], [3.427, 1.398, 18.876], [1.218, 7.559, 17.449], [10.247, 9.31, 18.938], [4.888, 8.013, 18.752], [10.234, 7.329, 15.586], [8.218, 8.136, 14.814], [4.415, 0.825, 16.332], [3.005, 9.376, 18.764], [10.921, 5.087, 15.528]]}, "notes_on_the_results": {"known_limit": "Where our DFT code holds a lanthanide's 4f shell in the core, it uses pslibrary's PAW files with an added f projector. That projector was set by agreement with VASP, so a repeat in VASP isn't wholly independent. "}, "run_times": ["melt and quench of 2 cells with the learned potential PET-MAD, 64 runs (170 atoms): 2,472 to 7,018 s each on 4 vCPUs (AMD EPYC, Intel Xeon).", "r²SCAN relaxation in our DFT code, 126 runs (170 atoms): 130 to 1,284 s each on 16 vCPUs (AMD EPYC, Intel Xeon).", "HSE06 single point in our DFT code, 4 runs (170 atoms): 498 to 1,972 s each on 16 vCPUs (AMD EPYC, Intel Xeon)."]}